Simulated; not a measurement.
{"formula": "MgZnTe2", "space_group": "P3m1", "property": "Seebeck coefficient against doping and temperature", "of": {"carriers": "electrons"}, "method": {"name": "Boltzmann equation at a constant relaxation time, on HSE06's bands with spin–orbit coupling, as our own script fitted them to its levels and r²SCAN's", "program": "The DFT code and BoltzTraP2 26.3.1", "known_error": "In our only tests with gaps over 1 eV in r²SCAN, on three oxides and TiCoSb, whose gaps reach 2.2 eV, it fell short of all 14 measured coefficients, typically by a third."}, "notes": ["BoltzTraP2 interpolated the bands from 86 k-points that symmetry leaves distinct, and misses further points near the edges by about 1 meV.", "Each mass is that of one parabolic band with as many electrons and the same conductivity or Seebeck coefficient.", "The values without an axis are for grains of all orientations side by side.", "While one sign of carrier conducts, the coefficient depends on how the relaxation time changes with energy, and not on its length. The second set of values has scattering in proportion to the density of states, which in doped crystals missed measurements by more, nearly always falling short, and sometimes had the wrong sign.", "Doping only moves the Fermi level in the static crystal's bands, which is crude at 10²¹ per cm³. Phonon drag and polarons are left out, and whether the crystal can be so doped or so heated isn't calculated.", "The remaining notes are on the crystal's structure and ground state.", "The gap in r²SCAN+rVV10 is typically 20 to 30% too narrow, by our tests.", "With spin–orbit coupling a gap in r²SCAN+rVV10 is usually too narrow, so it needn't be nearer the real one than the gap without."], "caution": "Some of these results are doubtful; see the notes after them.", "values": {"net_doping_per_cm3": [1e+18, 1e+19, 1e+20, 1e+21], "seebeck_coefficient_microvolt_per_K": {"300 K": [-253, -94, -26, null], "600 K": [-344, -162, -56, null], "900 K": [-403, -216, -96, null]}, "seebeck_coefficient_with_scattering_by_density_of_states_microvolt_per_K": {"300 K": [-204, -58, -5, null], "600 K": [-288, -112, -11, null], "900 K": [-339, -153, -20, null]}, "seebeck_coefficient_by_axis_microvolt_per_K": {"a": {"300 K": [-254, -95, -28, null], "600 K": [-346, -165, -58, null], "900 K": [-406, -219, -99, null]}, "c": {"300 K": [-250, -90, -21, null], "600 K": [-337, -155, -47, null], "900 K": [-393, -205, -86, null]}}, "conductivity_over_relaxation_time_1e18_per_ohm_m_s": {"300 K": [0.18, 1.7, 12, null], "600 K": [0.17, 1.6, 12, null], "900 K": [0.16, 1.5, 12, null]}, "conductivity_over_relaxation_time_by_axis_1e18_per_ohm_m_s": {"a": {"300 K": [0.21, 2.0, 15, null], "600 K": [0.2, 1.9, 15, null], "900 K": [0.18, 1.8, 14, null]}, "c": {"300 K": [0.13, 1.2, 7.0, null], "600 K": [0.12, 1.1, 6.8, null], "900 K": [0.1, 0.97, 6.5, null]}}, "fermi_level_above_the_conduction_band_bottom_eV": {"300 K": [0.0, 0.1, 0.41, null], "600 K": [-0.07, 0.08, 0.4, null], "900 K": [-0.17, 0.04, 0.37, null]}, "conductivity_mass_in_electron_masses": {"300 K": [0.15, 0.17, 0.23, null], "600 K": [0.17, 0.17, 0.23, null], "900 K": [0.18, 0.19, 0.24, null]}, "seebeck_mass_in_electron_masses": {"300 K": [0.15, 0.15, 0.19, null], "600 K": [0.16, 0.16, 0.21, null], "900 K": [0.17, 0.17, 0.25, null]}, "highest_power_factor_over_relaxation_time_1e10_W_per_m_K2_s": {"300 K": 1.6, "600 K": 5.2, "900 K": 18}, "doping_at_that_power_factor_per_cm3": {"300 K": 5e+18, "600 K": 2e+20, "900 K": 2e+20}, "seebeck_coefficient_at_that_power_factor_microvolt_per_K": {"300 K": -134, "600 K": -55, "900 K": -97}, "with_a_coefficient_of_at_least_100_microvolt_per_K": {"highest_power_factor_over_relaxation_time_1e10_W_per_m_K2_s": {"600 K": 4.4, "900 K": 10}, "doping_at_that_power_factor_per_cm3": {"600 K": 2e+19, "900 K": 8e+19}, "seebeck_coefficient_at_that_power_factor_microvolt_per_K": {"600 K": -132, "900 K": -100}}, "gap_of_these_bands_eV": 1.99}, "structure": {"cell": {"a": 4.411, "c": 7.3}, "sites": [["Mg", "1a", 0, 0, 0], ["Zn", "1b", "1/3", "2/3", 0.4986], ["Te", "1a", 0, 0, 0.3829], ["Te", "1b", "1/3", "2/3", 0.8605]], "relaxed_in": "r²SCAN+rVV10", "starting_structure": "a calculated one from the Alexandria database"}, "ground_state": {"method": "r²SCAN+rVV10", "program": "dft", "energy_above_hull_meV_per_atom": 27, "magnetic_order": "none"}, "notes_on_the_results": {"notes": ["The bands are r²SCAN's, corrected by a fit to HSE06's own levels at 49 k-points. Near the edges the fit misses a point that is left out of it by about 1 meV, on average.", "The bands have a gap of 1.99 eV, against a gap of 1.60 eV in r²SCAN with spin–orbit coupling.", "Within 0.3 eV of their bottom, the conduction bands have minima at Γ (one valley).", "A null Seebeck coefficient at one doping is where the Fermi level would lie over 0.5 eV beyond the gap, which wasn't calculated.", "The highest power factor is sought among the dopings of 10¹⁷ to 10²¹ per cm³ that give the coefficient the carriers' own sign, and leave the Fermi level within 0.5 eV of the gap. At 600 and 900 K it is still rising at one of those limits. At 600 and 900 K its coefficient is under 100 μV/K in size, so the carriers' own conduction of heat would leave a poor thermoelectric.", "The remaining notes are on the crystal's structure and ground state.", "Another structure of this formula, one from Alexandria in space group I-42d, lies 11 meV per atom below the crystal."]}, "run_times": {"this_property": ["r²SCAN single point, 2 runs (4 atoms): 7 s (100 k-points) and 7 s (375 k-points) on 4 vCPUs (AMD EPYC).", "r²SCAN single point with band energies, 2 runs (4 atoms, 100 k-points): 6 s (bands at 7 k-points) and 8 s (bands at 68 k-points) on 4 vCPUs (AMD EPYC).", "r²SCAN+SOC single point with band energies, 5 runs (4 atoms, 100 k-points): from 16 s (bands at 18 k-points) to 41 s (bands at 44 k-points) on 4 vCPUs (Intel Xeon), summing to 2.2 min.", "Gaussian-process model of a hybrid's correction to the bands, 3 runs: 1 s each on 4 vCPUs (AMD EPYC), summing to 3 s.", "HSE06+SOC single point with band energies, 2 runs (4 atoms, 75 k-points, light settings): 1.7 min (bands at 16 k-points) and 2.3 min (bands at 21 k-points) on 16 vCPUs (Intel Xeon).", "BoltzTraP2, band interpolation and Boltzmann transport (4 atoms, 10 bands, 86 irreducible k-points): 15 s on 4 vCPUs (AMD EPYC).", "BoltzTraP2, band interpolation and search for valleys (4 atoms, 10 bands, 86 irreducible k-points): 11 s on 4 vCPUs (AMD EPYC).", "Together these used 77 vCPU-minutes."]}}